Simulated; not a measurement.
{"subject": "A step of wet etching: the Si–O bond of Si(OSiH₃)₂(CH₃)–OSiH₃, attacked in water by water, helped by NH₃, with 3 further water molecules", "context": "The cluster is a free molecule that stands for one site of a low-k organosilicate, with no lattice to hold it. The etchant is met in ammonia and the SC-1 clean. Clusters and etchants are crossed systematically, so this needn't be a workable etch, and one step's rate isn't a film's etch rate.", "cluster_smiles": "C[Si:1](O[SiH3])(O[SiH3])[O:2][SiH3]", "etchant_smiles": "[OH2:3].N", "numbered_atoms": "1 is the centre, 2 leaves it, and 3 or an atom like it attacks. Protons on N, O, S and halogens are free to move, so the names are of the starting forms.", "total_charge": 0, "method": {"search": "A learned potential (OrbMol-v2), with a correction for the solvent that we fitted to DFT, searched at random for the complexes, intermediates and saddles, with protons passing directly or by way of the other molecules. It kept only paths on which the named etchant breaks the named bond, though a water may bind the centre too, and which leave the cluster's other bonds whole. So an attack by another of the molecules, on another bond or on a capping group may be faster. Most of that search ran on a quicker network that we taught to copy the potential, which then refined the lowest. All structures are closed shells, so no path by way of radicals, or of the solid's own electrons and holes, was searched.", "structures_and_vibrations": "B3LYP-D4 in PySCF, in a C-PCM continuum of water with SMD's radii (but at least 2 Å for metals), then converged the lowest candidates, followed each saddle downhill to both its ends by relaxations in short steps, and gave the vibrations, by differences of its forces. Its basis is def2-SVP on H to F, and def2-TZVP on heavier atoms without the main groups' f functions, with diffuse functions on N, chalcogens and halogens. Every structure, vibration and energy here is from DFT or beyond. ", "energies": "Final energies are single points by PySCF, in the def2-TZVPD basis with density fitting, in SMD's continuum of water at 25 °C, with SMD18's radii for Br and I and at least 2 Å for each metal. Elements past Kr have def2's scalar-relativistic core potentials, and there is no other relativity, no spin–orbit coupling and no counterpoise correction. The second continuum is C-PCM, with 1.2 times the van der Waals radii (1.32 Å for H, and at least 2.4 Å for metals) and no surface tensions. The values in a vacuum are on the same structures. There most ions with two or more negative charges don't bind their last electrons, which only the basis holds in. CCSD(T) is a composite estimate of its basis limit in a vacuum, with ωB97M-V's solvation energy added: Hartree–Fock in quadruple zeta, MP2's correlation extrapolated from triple and quadruple zeta (both by PySCF), and Psi4's DLPNO-CCSD(T) less its local MP2 in triple zeta, with its normal cut-offs, but for a tight one on pairs and looser ones on triples. The bases are jun-cc-pV(n+d)Z for H, B to F and Al to Cl, cc-pwCVnZ for the d block, and aug-cc-pwCVnZ less its highest diffuse shell for the heavier p block, with core potentials from Cu on. The d block's outer cores and the heavier p block's d shells are correlated, and other cores are frozen. On 14 small reactions of ours, the local approximation was 0.014 eV (0.6% of their mean size) from canonical CCSD(T) on average, and at most 0.04 eV (3%), and bound every complex a little too weakly.", "charges_and_bond_orders": "Charges, Wiberg's bond orders (both in intrinsic atomic orbitals) and frontier levels are ωB97M-V's in SMD. Atoms are numbered by their lines in that point's own structure, and angles are in degrees.", "free_energies": "A free energy adds to each method's energy the zero-point and thermal terms of a rigid rotor and harmonic oscillator, with Grimme's free-rotor entropy for soft modes, at 1 mol/L. Each state is the lowest arrangement that was found for it, with no symmetry number or entropy of conformers, so values are for one bond. Changes of conformer and of hydrogen bonds, the moves of protons away from an intermediate's centre or within the reactants' and products' complexes, and a metal's uptake of water are all taken to be fast.", "barriers_and_rates": "The barrier is the largest rise in free energy along the path, from the separate reactants, their complex, or any intermediate that is reached before that rise's top. B3LYP-D4, with estimated thermal terms, judges which minima off the path are so reached. But where such a minimum seemed deep enough to raise the barrier, and its way in lay within about 30 kJ/mol of that top, ωB97M-V at 25 °C settles it for all methods. Every method's barrier is along the path that is lowest by ωB97M-V, which needn't be its own lowest. Rates are Eyring's, with no tunnelling or recrossing. The continuum is that of pure water at 25 °C at every temperature, which is a rough stand-in for a hot or concentrated bath, and its own entropy is counted in the energy. Bringing molecules together costs a gas's entropy here, so a barrier from the separate reactants probably grows too fast with temperature, by roughly 15 kJ/mol in 100 K, and these rates give no reliable activation energy."}, "known_errors": "These calculations missed their check against measurements, in every method. On 31 measured rates of molecules in water, ωB97M-V's barriers are 13 kJ/mol (17%) off on average, which is over a hundredfold in rate. It orders 49 of 53 clearly different pairs of molecules' rates rightly, but its differences are about as far off as the measured ones are large. Against 19 etch rates of Si, Ge and their compounds, each taken as one site's barrier, it's 27 kJ/mol (30%) off, and orders only 16 of 21 clear pairs rightly, so it doesn't predict selectivities. Its 22 activation energies are 30 kJ/mol (51%) too low on average. No molecule tested an oxidation, fluoride's attack on Si, or any bond of Si or Ge but Si–O, and nothing tested HfO₂, ZrO₂, a low-k film or any III–V compound but AlN. For Si–O bonds, ωB97M-V's barriers are 13 kJ/mol (19%) too high on average for four methylsiloxanes with H₃O⁺ and OH⁻, but 30 (30%) too low against six etch rates of silica. Water's own path also runs in such a bath, so a barrier above water's doesn't mean that this etchant slows the step. In our own tests, three new searches in place of the one, with an earlier and less thorough way of following them up, moved 102 barriers by 4 kJ/mol (6%) on average, 13 of them by over 10, and by at most 26. Converging and vibrating the structures again in a triple-zeta basis on every atom moved 21 smaller cases' barriers by 1.2 kJ/mol (1.4%) on average, and by at most 4. The forces leave out the grid's response. Adding it, on a finer grid, moved 34 structures' free energies by 0.3 kJ/mol on average (0.4% of a typical barrier), and by at most 3.", "separate_reactants": {"about": "The zero of every level is the cluster alone at 1 mol/L, and the etchant together with its waters at 1 mol/L, each in the continuum.", "cluster": {"centre": "Si2", "centre's_charge": 1.84, "centre's_neighbours": [{"atoms": "Si2–O7", "group": "O(Si), which leaves", "length_ang": 1.637, "bond_order": 0.72, "charge": -1.01, "hydrogen_bonds_accepted": 0}, {"atoms": "Si2–C1", "group": "CH₃", "length_ang": 1.834, "bond_order": 0.82, "charge": -0.93, "angle_from_the_leaving_atom": 111}, {"atoms": "Si2–O3", "group": "O(Si)", "length_ang": 1.637, "bond_order": 0.72, "charge": -1.01, "hydrogen_bonds_accepted": 0, "angle_from_the_leaving_atom": 108}, {"atoms": "Si2–O5", "group": "O(Si)", "length_ang": 1.637, "bond_order": 0.72, "charge": -1.01, "hydrogen_bonds_accepted": 0, "angle_from_the_leaving_atom": 108}], "highest_filled_eV": -10.901, "lowest_empty_eV": 0.839}, "etchant_with_its_waters": {"molecules": "NH₃ + 4 H₂O", "highest_filled_eV": -10.638, "imaginary_modes_counted_as_real_per_cm": ["34i"]}}, "mechanism": "associative: the centre takes a new group, and the bond breaks afterwards", "lowest_path_found": [{"point": "the reactants' complex", "molecules": "Si₄CH₁₂O₃ + NH₃ + 4 H₂O", "free_energy_at_25_C_kJ_per_mol": {"ωB97M-V": 33.4, "PBE0-D3(BJ)": 31.3, "r²SCAN-D4": 31.3, "LC-ωPBE-D3(BJ)": 31.3, "ωB97M-V in C-PCM": 44.2}, "energy_without_thermal_terms_by_ωB97M-V_kJ_per_mol": -35.0, "centre": "Si2", "centre's_charge": 1.83, "centre's_neighbours": [{"atoms": "Si2–O7", "group": "O(Si), which leaves", "length_ang": 1.635, "bond_order": 0.73, "charge": -1.0, "hydrogen_bonds_accepted": 0}, {"atoms": "Si2–C1", "group": "CH₃", "length_ang": 1.835, "bond_order": 0.82, "charge": -0.93, "angle_from_the_leaving_atom": 111}, {"atoms": "Si2–O3", "group": "O(Si)", "length_ang": 1.632, "bond_order": 0.73, "charge": -1.01, "hydrogen_bonds_accepted": 0, "angle_from_the_leaving_atom": 109}, {"atoms": "Si2–O5", "group": "O(Si)", "length_ang": 1.646, "bond_order": 0.7, "charge": -1.0, "hydrogen_bonds_accepted": 1, "angle_from_the_leaving_atom": 108}]}, {"point": "saddle 1", "what": "Between the two ends of its descents, Si2–O13 forms and H35 moves from O13 to N10.", "unstable_mode_per_cm": "788i", "that_mode_mostly_changes": ["N10–H35", "O13–H35"], "free_energy_at_25_C_kJ_per_mol": {"ωB97M-V": 68.6, "PBE0-D3(BJ)": 67.4, "r²SCAN-D4": 58.2, "LC-ωPBE-D3(BJ)": 66.0, "ωB97M-V in C-PCM": 72.2}, "energy_without_thermal_terms_by_ωB97M-V_kJ_per_mol": 2.9, "centre": "Si2", "centre's_charge": 1.75, "centre's_neighbours": [{"atoms": "Si2–O7", "group": "O(Si), which leaves", "length_ang": 1.682, "bond_order": 0.68, "charge": -1.01, "hydrogen_bonds_accepted": 0}, {"atoms": "Si2–C1", "group": "CH₃", "length_ang": 1.874, "bond_order": 0.78, "charge": -0.91, "angle_from_the_leaving_atom": 121}, {"atoms": "Si2–O3", "group": "O(Si)", "length_ang": 1.679, "bond_order": 0.68, "charge": -1.01, "hydrogen_bonds_accepted": 0, "angle_from_the_leaving_atom": 117}, {"atoms": "Si2–O5", "group": "O(Si)", "length_ang": 1.776, "bond_order": 0.52, "charge": -1.02, "hydrogen_bonds_accepted": 0, "angle_from_the_leaving_atom": 91}, {"atoms": "Si2–O13", "group": "OH₂", "length_ang": 1.902, "bond_order": 0.41, "charge": -0.75, "hydrogen_bonds_accepted": 1, "angle_from_the_leaving_atom": 87}], "other_changing_bonds": [{"atoms": "N10–H35", "length_ang": 1.311, "bond_order": 0.42}, {"atoms": "O13–H35", "length_ang": 1.194, "bond_order": 0.44}], "other_imaginary_modes_counted_as_real_per_cm": ["41i"]}, {"point": "intermediate 1", "what": "an adduct", "molecules": "Si₄CH₁₃O₄⁻ + NH₄⁺ + 3 H₂O", "free_energy_at_25_C_kJ_per_mol": {"ωB97M-V": 55.8, "PBE0-D3(BJ)": 58.4, "r²SCAN-D4": 51.3, "LC-ωPBE-D3(BJ)": 55.9, "ωB97M-V in C-PCM": 59.8}, "energy_without_thermal_terms_by_ωB97M-V_kJ_per_mol": -28.0, "centre": "Si2", "centre's_charge": 1.75, "centre's_neighbours": [{"atoms": "Si2–O7", "group": "O(Si), which leaves", "length_ang": 1.821, "bond_order": 0.49, "charge": -1.01, "hydrogen_bonds_accepted": 1}, {"atoms": "Si2–C1", "group": "CH₃", "length_ang": 1.875, "bond_order": 0.77, "charge": -0.91, "angle_from_the_leaving_atom": 93}, {"atoms": "Si2–O3", "group": "O(Si)", "length_ang": 1.818, "bond_order": 0.49, "charge": -1.02, "hydrogen_bonds_accepted": 1, "angle_from_the_leaving_atom": 173}, {"atoms": "Si2–O5", "group": "O(Si)", "length_ang": 1.687, "bond_order": 0.65, "charge": -1.0, "hydrogen_bonds_accepted": 0, "angle_from_the_leaving_atom": 89}, {"atoms": "Si2–O11", "group": "OH", "length_ang": 1.708, "bond_order": 0.67, "charge": -0.87, "hydrogen_bonds_accepted": 1, "angle_from_the_leaving_atom": 88}]}, {"point": "saddle 2", "what": "Between the two ends of its descents, Si2–O7 breaks.", "unstable_mode_per_cm": "125i", "that_mode_mostly_changes": ["Si2–O7"], "free_energy_at_25_C_kJ_per_mol": {"ωB97M-V": 75.0, "PBE0-D3(BJ)": 75.1, "r²SCAN-D4": 66.9, "LC-ωPBE-D3(BJ)": 76.7, "ωB97M-V in C-PCM": 80.5}, "energy_without_thermal_terms_by_ωB97M-V_kJ_per_mol": -6.8, "centre": "Si2", "centre's_charge": 1.77, "centre's_neighbours": [{"atoms": "Si2–O7", "group": "O(Si), which leaves", "length_ang": 2.287, "bond_order": 0.22, "charge": -1.02, "hydrogen_bonds_accepted": 2}, {"atoms": "Si2–C1", "group": "CH₃", "length_ang": 1.858, "bond_order": 0.81, "charge": -0.91, "angle_from_the_leaving_atom": 84}, {"atoms": "Si2–O3", "group": "O(Si)", "length_ang": 1.707, "bond_order": 0.61, "charge": -1.02, "hydrogen_bonds_accepted": 0, "angle_from_the_leaving_atom": 174}, {"atoms": "Si2–O5", "group": "O(Si)", "length_ang": 1.661, "bond_order": 0.69, "charge": -1.01, "hydrogen_bonds_accepted": 0, "angle_from_the_leaving_atom": 80}, {"atoms": "Si2–O11", "group": "OH", "length_ang": 1.668, "bond_order": 0.72, "charge": -0.88, "hydrogen_bonds_accepted": 1, "angle_from_the_leaving_atom": 83}]}, {"point": "the products' complex", "molecules": "Si₃CH₉O₃⁻ + SiH₄O + NH₄⁺ + 3 H₂O", "free_energy_at_25_C_kJ_per_mol": {"ωB97M-V": 29.9, "PBE0-D3(BJ)": 19.8, "r²SCAN-D4": 17.7, "LC-ωPBE-D3(BJ)": 25.8, "ωB97M-V in C-PCM": 33.6}, "energy_without_thermal_terms_by_ωB97M-V_kJ_per_mol": -39.6, "centre": "Si2", "centre's_charge": 1.79, "centre's_neighbours": [{"atoms": "Si2–O7", "group": "OH(Si), which leaves", "length_ang": 3.551, "bond_order": 0, "charge": -0.92, "hydrogen_bonds_accepted": 1}, {"atoms": "Si2–C1", "group": "CH₃", "length_ang": 1.85, "bond_order": 0.79, "charge": -0.93}, {"atoms": "Si2–O3", "group": "O(Si)", "length_ang": 1.661, "bond_order": 0.68, "charge": -1.02, "hydrogen_bonds_accepted": 0}, {"atoms": "Si2–O5", "group": "O(Si)", "length_ang": 1.662, "bond_order": 0.68, "charge": -1.02, "hydrogen_bonds_accepted": 0}, {"atoms": "Si2–O12", "group": "O", "length_ang": 1.601, "bond_order": 0.9, "charge": -1.01, "hydrogen_bonds_accepted": 3}]}], "barrier": {"at_25_C_kJ_per_mol": {"ωB97M-V": 75.0, "PBE0-D3(BJ)": 75.1, "r²SCAN-D4": 66.9, "LC-ωPBE-D3(BJ)": 76.7, "ωB97M-V in C-PCM": 80.5}, "range_over_the_methods_kJ_per_mol": 13.6, "that_range_as_percent_of_ωB97M-V's_barrier": 18, "by_ωB97M-V_it_runs": "from the separate reactants to saddle 2", "its_parts_by_ωB97M-V_kJ_per_mol": {"energy_in_a_vacuum": -23.5, "the_continuum": 16.7, "zero_point_energy": 16.6, "thermal_enthalpy": -5.9, "minus_T_times_entropy": 71.1}, "the_same_rise_by_the_structures'_B3LYP-D4_kJ_per_mol": 83.6}, "rates": [{"celsius": 25, "barrier_by_ωB97M-V_kJ_per_mol": 75.0, "log10_of_the_rate_per_second_with_1_mol_per_L_of_etchant": {"ωB97M-V": -0.3, "PBE0-D3(BJ)": -0.4, "r²SCAN-D4": 1.1, "LC-ωPBE-D3(BJ)": -0.7, "ωB97M-V in C-PCM": -1.3}, "log10_of_the_dilute_rate_constant_from_the_separate_reactants_by_ωB97M-V_L_per_mol_s": -0.3}, {"celsius": 80, "barrier_by_ωB97M-V_kJ_per_mol": 87.5, "log10_of_the_rate_per_second_with_1_mol_per_L_of_etchant": {"ωB97M-V": -0.1, "PBE0-D3(BJ)": -0.1, "r²SCAN-D4": 1.1, "LC-ωPBE-D3(BJ)": -0.3, "ωB97M-V in C-PCM": -0.9}}], "net_reaction": {"about": "That bond's reaction with the neutral reagent, between separate molecules in the continuum with no explicit water, each at 1 mol/L but for water, which is pure. Against eight measured equilibria, ωB97M-V's net reactions are 28 kJ/mol (109%) too favourable for the four in which HF replaces a borate's OH, and 6 (47%) off on average for the rest.", "smiles": "C[Si](O[SiH3])(O[SiH3])O[SiH3] + O >> C[Si](O)(O[SiH3])O[SiH3] + O[SiH3]", "free_energy_at_25_C_kJ_per_mol": {"ωB97M-V": 5.2, "PBE0-D3(BJ)": 6.6, "r²SCAN-D4": 4.5, "LC-ωPBE-D3(BJ)": 8.6, "CCSD(T)": 7.1, "ωB97M-V in C-PCM": 5.9}, "energy_without_thermal_terms_by_ωB97M-V_kJ_per_mol": 21.3}, "other_saddles_or_held_points": {"about": "These are the structures' own B3LYP-D4 energies, with no thermal terms, above the reactants' complex. None is on the paths above.", "list": [{"between": ["the reactants' complex", "an adduct"], "is_a_saddle": true, "energy_kJ_per_mol": 48.0, "changing_bonds_ang": ["Si–O 2.21"]}, {"between": ["intermediate 1", "an adduct"], "is_a_saddle": true, "energy_kJ_per_mol": 49.0, "changing_bonds_ang": ["N–H 1.34", "O–H 1.17"]}]}, "starts_in_the_search": 10158, "series": ["Si(OSiH₃)₂R–OSiH₃, in which what changes is the group R on the centre", "Si–OSiH₃, with OSiH₃ or CH₃ on the centre, in which what changes is the number of CH₃ groups on the centre", "Si(OSiH₃)₂(CH₃)–OSiH₃ with each etchant"], "structures_ang": {"the separate cluster": ["C -0.436 2.514 -1.015", "Si -0.142 0.832 -0.345", "O -1.552 0.116 0.077", "Si -2.288 -0.923 1.121", "O 0.814 0.897 0.982", "Si 1.932 0.108 1.898", "O 0.594 -0.116 -1.459", "Si 0.783 -1.652 -2.021", "H 0.515 2.979 -1.320", "H -0.908 3.155 -0.255", "H -1.099 2.469 -1.893", "H -1.984 -0.538 2.520", "H -1.806 -2.304 0.877", "H -3.748 -0.852 0.884", "H 2.375 1.025 2.972", "H 1.325 -1.108 2.493", "H 3.090 -0.284 1.059", "H -0.543 -2.267 -2.273", "H 1.557 -1.586 -3.281", "H 1.519 -2.465 -1.022"], "the reactants' complex": ["C -2.899 1.139 -0.210", "Si -1.208 0.732 -0.793", "O -0.725 -0.744 -0.291", "Si -0.801 -2.372 -0.522", "O -0.125 1.816 -0.192", "Si 1.104 2.803 -0.701", "O -1.119 0.785 -2.425", "Si -0.354 0.226 -3.774", "O 0.063 1.182 2.620", "N 2.795 -0.652 -0.560", "O 0.199 -2.539 3.001", "O -1.926 -0.664 3.054", "O 2.035 -0.642 2.050", "H -3.622 0.390 -0.569", "H -2.932 1.153 0.891", "H -3.210 2.129 -0.579", "H -1.172 -2.646 -1.934", "H -1.822 -2.960 0.375", "H 0.527 -2.956 -0.239", "H 0.561 4.144 -1.019", "H 2.087 2.901 0.400", "H 1.743 2.225 -1.907", "H 0.128 1.384 -4.561", "H 0.795 -0.627 -3.382", "H -1.312 -0.565 -4.580", "H -0.081 1.591 1.747", "H 2.320 -0.634 1.075", "H -1.275 0.058 2.868", "H 2.018 -0.608 -1.223", "H 3.426 0.117 -0.797", "H -0.605 -1.977 3.028", "H 0.888 -1.936 2.645", "H -2.470 -0.722 2.254", "H 2.853 -0.570 2.564", "H 3.302 -1.516 -0.766", "H 0.812 0.557 2.453"], "saddle 1": ["C -1.452 1.351 -0.920", "Si -0.621 -0.086 -0.049", "O 0.250 0.120 1.371", "Si -0.163 -0.154 2.937", "O -2.072 -0.558 0.860", "Si -3.617 -0.164 1.148", "O -0.539 -1.599 -0.781", "Si -1.488 -2.928 -0.584", "O 3.727 1.182 1.545", "N 0.862 0.152 -3.438", "O 2.025 2.686 -0.010", "O 3.181 -1.039 0.024", "O 1.004 0.331 -0.944", "H -0.813 1.886 -1.636", "H -1.799 2.080 -0.168", "H -2.348 0.996 -1.455", "H 1.033 0.192 3.748", "H -0.498 -1.576 3.195", "H -1.285 0.703 3.393", "H -4.453 -0.236 -0.082", "H -3.753 1.214 1.697", "H -4.184 -1.112 2.144", "H -2.902 -2.687 -0.966", "H -0.940 -3.963 -1.498", "H -1.438 -3.464 0.798", "H 4.628 1.530 1.470", "H 3.160 1.814 1.036", "H 1.437 -0.617 -3.794", "H 1.584 1.881 -0.385", "H -0.104 -0.026 -3.726", "H 1.171 1.011 -3.902", "H 1.336 3.132 0.506", "H 3.452 -0.303 0.627", "H 2.910 -1.760 0.612", "H 0.950 0.245 -2.133", "H 1.758 -0.234 -0.639"], "intermediate 1": ["C 0.191 -1.374 -0.859", "Si 0.686 0.280 -0.126", "O 0.915 -0.421 1.536", "Si 1.034 0.364 2.969", "O 2.315 0.708 -0.216", "Si 3.711 0.055 0.337", "O 0.404 1.158 -1.696", "Si 1.533 1.714 -2.739", "O -3.773 -0.625 -1.078", "N -2.608 -0.273 1.463", "O -0.454 1.335 0.584", "O -0.840 -2.442 2.168", "O -2.068 0.777 -2.679", "H 0.628 -2.225 -0.316", "H 0.485 -1.441 -1.917", "H -0.906 -1.484 -0.820", "H 1.853 -0.458 3.900", "H -0.300 0.554 3.602", "H 1.676 1.698 2.843", "H 3.921 0.326 1.782", "H 4.826 0.675 -0.422", "H 3.742 -1.414 0.123", "H 2.501 0.669 -3.166", "H 0.816 2.177 -3.960", "H 2.301 2.874 -2.215", "H -3.145 -0.132 -1.667", "H -3.747 -1.541 -1.394", "H -3.253 0.056 2.186", "H -1.876 0.444 1.269", "H -2.129 -1.142 1.778", "H -3.121 -0.457 0.570", "H -0.782 1.987 -0.052", "H -0.840 -3.178 1.539", "H -0.119 -1.840 1.860", "H -1.155 0.938 -2.315", "H -2.421 1.658 -2.874"], "saddle 2": ["C 2.177 1.122 1.524", "Si 0.807 -0.045 1.060", "O 0.733 -1.034 2.449", "Si -0.288 -1.339 3.684", "O 1.116 -1.277 -0.010", "Si 1.186 -2.911 0.155", "O 0.777 1.125 -0.904", "Si 2.066 1.494 -1.812", "O -2.672 1.773 -2.931", "N -1.049 -0.500 -2.160", "O -0.775 0.475 1.149", "O -2.510 -1.453 0.152", "O -1.339 2.568 -0.672", "H 3.086 0.908 0.940", "H 2.430 1.016 2.589", "H 1.893 2.166 1.329", "H -1.563 -1.942 3.214", "H -0.613 -0.105 4.448", "H 0.372 -2.300 4.604", "H 2.331 -3.327 1.003", "H 1.372 -3.471 -1.206", "H -0.067 -3.463 0.727", "H 3.173 0.502 -1.676", "H 1.707 1.537 -3.263", "H 2.644 2.829 -1.474", "H -2.286 2.178 -2.116", "H -3.616 1.671 -2.738", "H -1.689 0.166 -2.632", "H -1.580 -1.010 -1.428", "H -0.656 -1.162 -2.834", "H -0.279 0.059 -1.695", "H -1.052 1.229 0.590", "H -1.963 -0.801 0.647", "H -2.268 -2.313 0.526", "H -1.174 3.480 -0.388", "H -0.433 2.153 -0.850"], "the products' complex": ["C -3.059 0.111 1.286", "Si -1.596 -0.398 0.277", "O -1.415 -2.046 0.375", "Si -1.930 -3.450 -0.301", "O -1.950 -0.091 -1.318", "Si -1.210 0.115 -2.770", "O 1.903 -0.797 -0.178", "Si 1.986 -2.433 -0.340", "O 2.720 1.194 -1.857", "N 0.766 2.629 -0.297", "O 0.364 1.242 3.085", "O -0.218 0.303 0.693", "O 1.667 3.513 2.293", "H -2.899 -0.132 2.349", "H -3.972 -0.408 0.949", "H -3.232 1.197 1.206", "H -3.328 -3.738 0.112", "H -1.880 -3.371 -1.783", "H -1.050 -4.546 0.164", "H -2.233 -0.018 -3.835", "H -0.597 1.464 -2.849", "H -0.151 -0.904 -2.974", "H 3.375 -2.756 -0.748", "H 1.677 -3.125 0.938", "H 1.056 -2.939 -1.383", "H 1.262 2.685 2.661", "H 2.517 0.415 -1.282", "H 1.527 2.318 -0.933", "H 0.117 3.242 -0.798", "H 0.271 1.760 0.056", "H 3.656 1.388 -1.696", "H 0.903 0.579 3.542", "H 0.128 0.830 2.200", "H 1.039 -0.370 0.192", "H 1.165 3.121 0.527", "H 2.620 3.415 2.439"]}, "run_times": ["search by a learned potential (OrbMol-v2) plus a model of solvation (36 atoms): 1,043 s on 32 vCPUs (Intel Xeon).", "convergence of saddles, with the descents to their ends, by B3LYP-D4 in C-PCM water, in PySCF, 4 runs (36 atoms): 609 to 1,196 s each on 16 vCPUs (AMD EPYC).", "relaxation of the lowest candidates by B3LYP-D4 in C-PCM water, in PySCF, 3 runs (36 atoms): 630 to 898 s each on 16 vCPUs (AMD EPYC).", "vibrations by B3LYP-D4 in C-PCM water, in PySCF, 5 runs (36 atoms): 1,144 to 1,432 s each on 32 vCPUs (AMD EPYC).", "search by a learned potential (OrbMol-v2) plus a model of solvation, 3 runs (16 to 20 atoms): 240 to 433 s each on 16 vCPUs (AMD EPYC).", "relaxation of the lowest candidates by B3LYP-D4 in C-PCM water, in PySCF, 2 runs (17 to 20 atoms): 146 to 205 s each on 8 vCPUs (AMD EPYC).", "vibrations by B3LYP-D4 in C-PCM water, in PySCF, 2 runs (17 to 20 atoms): 178 to 328 s each on 16 vCPUs (AMD EPYC).", "relaxation of the lowest candidates by B3LYP-D4 in C-PCM water, in PySCF, 3 runs (3 to 16 atoms): 17 to 155 s each on 4 vCPUs (AMD EPYC).", "vibrations by B3LYP-D4 in C-PCM water, in PySCF, 3 runs (3 to 16 atoms): 7 to 267 s each on 4 vCPUs (AMD EPYC).", "search by a learned potential (OrbMol-v2) plus a model of solvation, 2 runs (3 to 6 atoms): 10 to 18 s each on 4 vCPUs (AMD EPYC).", "def2-TZVPD single points in PySCF, in four functionals in SMD water, and in ωB97M-V also in C-PCM and a vacuum, 5 runs (36 atoms): 928 to 1,514 s each on 8 vCPUs (AMD EPYC, Intel Xeon).", "def2-TZVPD single points in PySCF, in four functionals in SMD water, and in ωB97M-V also in C-PCM and a vacuum, 5 runs (3 to 20 atoms): 18 to 327 s each on 4 vCPUs (AMD EPYC)."]}